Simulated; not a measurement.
{"formula": "TiFe4Ga3", "space_group": "Pmmm", "property": "electric field gradients and quadrupole couplings", "method": {"name": "r²SCAN", "program": "dft", "known_error": "In our tests on 74 crystals, none a known magnet or with a U, 83 quadrupole couplings lay typically 10% from the measured ones, but small ones can be far off, and in four salts with nearly degenerate d orbitals Fe's Mössbauer splittings were mostly 1.6 to 3 times too large."}, "notes": ["The gradients are for atoms at rest. Vzz is the tensor's principal value of largest size. A coupling is the size of eQVzz/h, for the isotope's tabulated quadrupole moment Q (Stone, IAEA, INDC(NDS)-0833, 2021). A site's number counts its element's sites in the structure's order.", "At Ti, Fe1, Fe2 and Fe3, a coarser mesh of k-points may change the gradient by up to a quarter, or by 0.04 × 10²¹ V/m² where it is small.", "The gradients are those of the magnetic state, whose order, uneven filling of the orbitals or slight distortion can give a site a gradient or an asymmetry that the structure's symmetry forbids. Where it makes a site's atoms differ, the largest is given. An NQR line leaves out the hyperfine field of that order, which would split it.", "The remaining notes are on the crystal's structure and ground state.", "r²SCAN puts the magnetic metals Cr, Fe and Co too low in energy beside many of their compounds, so one that has been made can seem unstable, most of all where that element is among its competing phases.", "r²SCAN can give a metal moments that are too large, or that the real one lacks, and can choose the wrong order."], "caution": "Some of these results are doubtful; see the notes after them.", "values": {"sites": {"Ti": {"Vzz_1e21_V_per_m2": -3.26, "asymmetry": 0.18, "isotope": "49Ti", "quadrupole_coupling_size_MHz": 19.5, "highest_NQR_line_MHz": 4.16}, "Fe1": {"Vzz_1e21_V_per_m2": -4.39, "asymmetry": 0.85}, "Fe2": {"Vzz_1e21_V_per_m2": 3.99, "asymmetry": 0.18}, "Fe3": {"Vzz_1e21_V_per_m2": -2.88, "asymmetry": 0.59}, "Ga1": {"Vzz_1e21_V_per_m2": -5.23, "asymmetry": 0.15, "Vzz_axis": "along a", "isotope": "69Ga", "quadrupole_coupling_size_MHz": 21.6, "highest_NQR_line_MHz": 10.9}, "Ga2": {"Vzz_1e21_V_per_m2": -1.6, "asymmetry": 0.68, "Vzz_axis": "along a", "isotope": "69Ga", "quadrupole_coupling_size_MHz": 6.63, "highest_NQR_line_MHz": 3.56}}}, "structure": {"cell": {"a": 3.797, "b": 3.79, "c": 7.407}, "sites": [["Ti", "1a", 0, 0, 0], ["Fe", "1f", 0.5, 0.5, 0], ["Fe", "1h", 0.5, 0.5, 0.5], ["Fe", "2s", 0.5, 0, 0.2571], ["Ga", "1c", 0, 0, 0.5], ["Ga", "2r", 0, 0.5, 0.2518]], "relaxed_in": "r²SCAN", "starting_structure": "a calculated one from the Alexandria database"}, "ground_state": {"method": "r²SCAN", "program": "dft", "energy_above_hull_meV_per_atom": 128, "magnetic_order": "ferrimagnetic"}, "notes_on_the_results": {"notes": ["By Löwdin's projections, Ga1's p orbital along the axis of Vzz holds 1.04 electrons, and the two across it 0.80 each on average; Ga2's p orbital along the axis of Vzz holds 0.99 electrons, and the two across it 0.87 each on average. These counts move charge from anions to cations, so they compare only between sites with like neighbours, and to about 0.03 electron. In our tests such counts followed large changes of a gradient, but not always those of about 10%.", "Where the asymmetry is near 1, Vzz's sign and axis say little.", "The remaining notes are on the crystal's structure and ground state.", "The crystal's relaxation moved far from the starting structure."]}, "run_times": {"this_property": ["r²SCAN single point with electric field gradients, 2 runs (8 atoms, spin-polarised): 69 s (1,764 k-points) and 3.8 min (3,600 k-points) on 16 vCPUs (Intel Xeon).", "r²SCAN single point (8 atoms, 896 k-points, spin-polarised): 78 s on 16 vCPUs (Intel Xeon).", "Together these used 1.7 vCPU-hours."]}}